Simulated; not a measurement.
{"formula": "YSc2CuAl3Ge2", "space_group": "Amm2", "property": "Bader charges", "method": {"name": "r²SCAN, with Bader's analysis of the density", "program": "our DFT code", "known_error": "In our tests on over 100 crystals, our DFT code's and VASP's mean charges of an element differed by 0.01 e in the median, and by about 0.3 e at most, in perchlorates, where our DFT code's match a calculation with all the electrons."}, "notes": ["Sites are numbered by element in the order of the structure's list, and are given only where an element's atoms differ by 0.05 e or more.", "A Bader charge is not an oxidation state: in a salt it's usually smaller, and in an alloy it also counts how the atoms share the space.", "Our own script averages the atoms' charges, and gives any maximum of the density on a bond between two like atoms of a non-metal or metalloid to those atoms.", "Electrons between the atoms, as in an electride, count as an atom's unless the density has a maximum there."], "structure": {"cell": {"a": 4.033, "b": 11.861, "c": 6.768}, "sites": [["Y", "2a", 0, 0, 0], ["Sc", "4d", 0, 0.202, 0.3952], ["Cu", "2a", 0, 0, 0.5803], ["Al", "2b", 0.5, 0, 0.3588], ["Al", "4e", 0.5, 0.1176, 0.7089], ["Ge", "4e", 0.5, 0.1722, 0.0969]], "relaxed_in": "r²SCAN", "starting_structure": "a calculated one from the Open Quantum Materials Database"}, "values": {"mean_charges_e": {"Y": 1.53, "Sc": 1.49, "Cu": -2.23, "Al": 0.76, "Ge": -2.29}, "charges_of_unlike_sites_e": {"Al1": 0.86, "Al2": 0.71}, "mean_basin_volumes_Å3": {"Y": 15.4, "Sc": 11.9, "Cu": 23.6, "Al": 13.4, "Ge": 29.4}}, "ground_state": {"method": "r²SCAN", "program": "our DFT code", "energy_above_hull_meV_per_atom": 9, "magnetic_order": "none"}, "run_times": {"this_property": ["Our DFT code, r²SCAN single point with Bader charges (9 atoms, 540 k-points): 42 s on 4 vCPUs (AMD EPYC)."]}}